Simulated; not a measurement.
{"formula": "Fr2LiEuCl6", "space_group": "Fm-3m", "property": "electric field gradients and quadrupole couplings", "method": {"name": "r²SCAN+rVV10", "program": "dft", "known_error": "In our tests on 74 crystals, none a known magnet or with a U, 83 quadrupole couplings lay typically 10% from the measured ones, but small ones can be far off, and in four salts with nearly degenerate d orbitals Fe's Mössbauer splittings were mostly 1.6 to 3 times too large."}, "notes": ["The gradients are for atoms at rest. Vzz is the tensor's principal value of largest size. A coupling is the size of eQVzz/h, for the isotope's tabulated quadrupole moment Q (Stone, IAEA, INDC(NDS)-0833, 2021).", "Spin–orbit coupling is left out, which can move the gradients at and beside Eu. In our tests it moved some heavy elements' by next to nothing, and Bi's in Bi₂Se₃ by over half.", "We haven't compared a gradient at Fr with measurement, so the known error doesn't cover it.", "The gradients are those of the magnetic state, whose order, uneven filling of the orbitals or slight distortion can give a site a gradient or an asymmetry that the structure's symmetry forbids. Where it makes a site's atoms differ, the largest is given. An NQR line leaves out the hyperfine field of that order, which would split it.", "The remaining notes are on the crystal's structure and ground state.", "Nearly all the compounds of Fr from which the hull is built are copies of like elements' compounds, so a missing competing phase is likelier than usual.", "r²SCAN puts Eu's filled 4f levels too high, which narrows the gap of a compound of divalent Eu or closes it, and its volume can be 5% too small. It also binds trivalent Eu too weakly, by about 0.6 eV for each Eu atom beyond its usual error, in our test against measurement.", "Beside the open 4f shell of trivalent Ce, Eu or Yb, the gap in r²SCAN+rVV10 usually opens at the 4f levels, and was 4 to 8 times too narrow in our tests on five oxides.", "r²SCAN+rVV10 can choose the wrong magnetic order, or give one to a crystal that really has none."], "caution": "The crystal's structure or ground state is in some doubt; see the notes after the results.", "values": {"sites": {"Fr": {"Vzz_1e21_V_per_m2": -0.5, "asymmetry": 0.0}, "Li": {"Vzz_1e21_V_per_m2": 0.0}, "Eu": {"Vzz_1e21_V_per_m2": null}, "Cl": {"Vzz_1e21_V_per_m2": 4.53, "asymmetry": 0.17, "Vzz_axis": "towards a neighbouring Li", "isotope": "35Cl", "quadrupole_coupling_size_MHz": 8.95, "highest_NQR_line_MHz": 4.5}}}, "structure": {"cell": {"a": 10.534}, "sites": [["Fr", "8c", 0.25, 0.25, 0.25], ["Li", "4a", 0, 0, 0], ["Eu", "4b", 0.5, 0.5, 0.5], ["Cl", "24e", 0.2454, 0, 0]], "relaxed_in": "r²SCAN+rVV10", "starting_structure": "a guess, made by putting other elements into another crystal's structure, with its cell estimated from like compounds, by learned potentials and a fit to DFT's volumes"}, "ground_state": {"method": "r²SCAN+rVV10", "program": "dft", "energy_above_hull_meV_per_atom": 0, "magnetic_order": "ferromagnetic", "kind_of_order_is_decided_in_this_method": false}, "notes_on_the_results": {"notes": ["In 10²¹ V/m², Vzz comes out as +0.12 (asymmetry 0.00) at Eu. That isn't given as a value, since the f shell isn't half full, and this calculation can't be relied on for which of its orbitals are filled.", "By Löwdin's projections, Cl's p orbital along the axis of Vzz holds 1.80 electrons, and the two across it 1.89 each on average. These counts move charge from anions to cations, so they compare only between sites with like neighbours, and to about 0.03 electron. In our tests an imbalance of under 0.2 electron followed the gradient poorly.", "The remaining notes are on the crystal's structure and ground state.", "Its Eu has a moment of about 6 μB, which marks it as trivalent, or nearly so. The real trivalent ion has no moment in its ground state, since its orbital moment, which is left out here, cancels its spin. r²SCAN+rVV10 also puts its one empty majority-spin 4f level at or just above the Fermi level, which closes any real gap or makes it far too narrow.", "The magnetic order is undecided, since the lowest states are too close to rank with confidence. The spins lie 7.4 Å or more apart and hardly couple, so they would be paramagnetic at all but the lowest temperatures.", "A distortion to a lower symmetry strains the crystal by up to 0.8%, which is averaged out in the structure that is given."]}, "run_times": {"this_property": ["r²SCAN+rVV10 single point with electric field gradients (10 atoms, 5×5×5 k-mesh, spin-polarised): 95 s on 4 vCPUs (Intel Xeon).", "r²SCAN+rVV10 single point (10 atoms, 5×5×5 k-mesh, spin-polarised): 45 s on 4 vCPUs (AMD EPYC).", "Together these used 9.3 vCPU-minutes."]}}